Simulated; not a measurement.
{"formula": "Cd4ZnSe5", "space_group": "R3m", "property": "infrared spectrum", "method": {"name": "r²SCAN+rVV10, from the harmonic vibrations at Γ and the Born charges, with the response to a field in r²SCAN", "program": "dft", "known_error": "In our tests of r²SCAN on 200 measured infrared and Raman lines of 41 crystals, half of the frequencies were within 1.6% and nine in ten within 7%, soft ones worst, but no intensity was compared with a measurement."}, "notes": ["By symmetry, the optical modes are 9A1 + 9E, seen in both Raman and infrared spectra.", "Only a few kinds of bond are examined in naming a mode's motion, so it may also stretch others.", "The lines are at their harmonic, transverse frequencies. Stability away from Γ wasn't calculated. Intensities are areas, averaged over directions and for a mole of the formula as it's written. A relative one has the largest as 100. Brackets give the direction of the field that is absorbed. Only the main shares of the kinetic energy are given."], "caution": "Some of these results are doubtful; see the notes after them.", "values": {"infrared_active_lines": 18, "strongest_line_cm-1": 173, "its_intensity_km_per_mol": 525, "total_intensity_km_per_mol": 1630, "highest_polar_longitudinal_frequency_cm-1": 232, "lines": [{"frequency_cm-1": 23, "symmetry": "E (⊥ c)", "relative_intensity": 0, "raman_active": true, "kinetic_energy": "Cd 52%, Se 40%"}, {"frequency_cm-1": 25, "symmetry": "E (⊥ c)", "relative_intensity": 0, "raman_active": true, "kinetic_energy": "Cd 62%, Se 38%"}, {"frequency_cm-1": 29, "symmetry": "E (⊥ c)", "relative_intensity": 0, "raman_active": true, "kinetic_energy": "Cd 63%, Se 36%"}, {"frequency_cm-1": 41, "symmetry": "E (⊥ c)", "relative_intensity": 0, "raman_active": true, "kinetic_energy": "Se 43%, Zn 33%, Cd 24%"}, {"frequency_cm-1": 73, "symmetry": "A1 (∥ c)", "relative_intensity": 0, "raman_active": true, "kinetic_energy": "Cd 63%, Se 37%"}, {"frequency_cm-1": 76, "symmetry": "A1 (∥ c)", "relative_intensity": 0, "raman_active": true, "kinetic_energy": "Cd 44%, Se 42%"}, {"frequency_cm-1": 123, "symmetry": "A1 (∥ c)", "relative_intensity": 0, "raman_active": true, "kinetic_energy": "Cd 80%, Se 20%"}, {"frequency_cm-1": 131, "symmetry": "A1 (∥ c)", "relative_intensity": 1, "raman_active": true, "kinetic_energy": "Cd 42%, Se 31%, Zn 27%"}, {"frequency_cm-1": 165, "symmetry": "E (⊥ c)", "relative_intensity": 88, "raman_active": true, "kinetic_energy": "Se 49%, Zn 49%", "motion": "stretches Zn–Se"}, {"frequency_cm-1": 173, "symmetry": "E (⊥ c)", "relative_intensity": 100, "raman_active": true, "kinetic_energy": "Se 60%, Cd 39%"}, {"frequency_cm-1": 175, "symmetry": "E (⊥ c)", "relative_intensity": 3, "raman_active": true, "kinetic_energy": "Se 62%, Cd 38%"}, {"frequency_cm-1": 178, "symmetry": "A1 (∥ c)", "relative_intensity": 94, "raman_active": true, "kinetic_energy": "Se 60%, Cd 35%"}, {"frequency_cm-1": 178, "symmetry": "E (⊥ c)", "relative_intensity": 3, "raman_active": true, "kinetic_energy": "Se 64%, Cd 36%"}, {"frequency_cm-1": 181, "symmetry": "E (⊥ c)", "relative_intensity": 13, "raman_active": true, "kinetic_energy": "Se 65%, Cd 35%"}, {"frequency_cm-1": 194, "symmetry": "A1 (∥ c)", "relative_intensity": 0, "raman_active": true, "kinetic_energy": "Se 79%, Cd 20%"}, {"frequency_cm-1": 199, "symmetry": "A1 (∥ c)", "relative_intensity": 2, "raman_active": true, "kinetic_energy": "Se 73%, Cd 26%"}, {"frequency_cm-1": 208, "symmetry": "A1 (∥ c)", "relative_intensity": 0, "raman_active": true, "kinetic_energy": "Se 63%, Cd 36%"}, {"frequency_cm-1": 227, "symmetry": "A1 (∥ c)", "relative_intensity": 6, "raman_active": true, "kinetic_energy": "Se 52%, Zn 42%", "motion": "stretches Zn–Se"}]}, "structure": {"cell": {"a": 4.24, "c": 52.336}, "sites": [["Cd", "3a", 0, 0, 0], ["Cd", "3a", 0, 0, 0.1965], ["Cd", "3a", 0, 0, 0.4018], ["Cd", "3a", 0, 0, 0.5983], ["Zn", "3a", 0, 0, 0.7986], ["Se", "3a", 0, 0, 0.0503], ["Se", "3a", 0, 0, 0.2468], ["Se", "3a", 0, 0, 0.4523], ["Se", "3a", 0, 0, 0.6485], ["Se", "3a", 0, 0, 0.8452]], "relaxed_in": "r²SCAN+rVV10", "starting_structure": "a calculated one from the Alexandria database"}, "ground_state": {"method": "r²SCAN+rVV10", "program": "dft", "energy_above_hull_meV_per_atom": 18, "magnetic_order": "none"}, "notes_on_the_results": {"notes": ["The second strongest line, at 178 cm⁻¹, is 94% as strong as the strongest, so a small error could make them change places.", "The Born charges, as means over directions and each element's atoms, are 2.22 for Cd, 2.18 for Zn and −2.21 for Se.", "The remaining notes are on the crystal's structure and ground state.", "At its size, the gap in r²SCAN+rVV10 is typically 20 to 40% too narrow, by our tests, and can be under half the real one."]}, "run_times": {"this_property": ["r²SCAN+rVV10 finite-difference Γ-point phonons with their ground state (10 atoms, 100 k-points): 1.8 min on 16 vCPUs (AMD EPYC).", "r²SCAN DFPT permittivity and Born charges with their ground state (10 atoms, 100 k-points, 675-point k-mesh for the density and further k-points of its own for the field's response): 94 s on 16 vCPUs (AMD EPYC).", "Together these used 53 vCPU-minutes."]}}